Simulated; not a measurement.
{"formula": "SrCaTeSe", "space_group": "R3m", "property": "point defect", "of": {"defect": "Fe on Ca's site"}, "method": {"name": "HSE06 supercell at one k-point, with the atoms held where r²SCAN+rVV10 left them after a search in PBEsol, and corrected for its size", "program": "VASP 6.6.1, with our DFT code for the band gap and the permittivities, and pydefect 0.10.1 for the correction", "known_error": "Twelve levels of V to Ni in five semiconductors, none an oxide or halide, lay 0.2 eV too near the valence band on average and up to 0.75."}, "notes": ["Charges from +2 to −2 were calculated, in a supercell of 48 atoms whose images lie 11.8 Å apart. There, at one mean-value k-point, away from Γ, VASP relaxed 31 defect structures with PBEsol, and then, with r²SCAN+rVV10, the best at each charge that the defect held. A relaxation stops, often at its first step in the second functional, once it is predicted to gain under 4 meV more in the first or 8 meV in the second, and that gain is counted. One that runs out of steps may have up to 50 meV left. The size correction (after Kumagai and Oba) uses a static permittivity of 10.8 to 10.9 by axis.", "Where Fe has a partly filled d or f shell, its levels are less sure, since its structures and spins come from semilocal functionals, and a hybrid too can misplace such a shell.", "An electron that might trap itself beside it wasn't sought. Only the nearest neighbours are listed, so longer bonds may be left out.", "The remaining notes are on the crystal's structure and ground state.", "The gap in r²SCAN+rVV10 is typically 20 to 30% too narrow, by our tests.", "With spin–orbit coupling a gap in r²SCAN+rVV10 is usually too narrow, so it needn't be nearer the real one than the gap without."], "caution": "Some of these results are doubtful; see the notes after them.", "structure": {"cell": {"a": 4.442, "c": 21.86}, "sites": [["Sr", "3a", 0, 0, 0], ["Ca", "3a", 0, 0, 0.4895], ["Te", "3a", 0, 0, 0.2401], ["Se", "3a", 0, 0, 0.7486]], "relaxed_in": "r²SCAN+rVV10", "starting_structure": "a calculated one from the Alexandria database"}, "values": {"host_band_gap_eV": 2.41, "stable_charges": [1, 0, -1], "transition_levels": [{"charges": "+1/0", "above_valence_band_eV": 0.05, "below_conduction_band_eV": 2.36}, {"charges": "0/-1", "above_valence_band_eV": 2.0, "below_conduction_band_eV": 0.41}]}, "ground_state": {"method": "r²SCAN+rVV10", "program": "our DFT code", "energy_above_hull_meV_per_atom": 42, "magnetic_order": "none"}, "notes_on_the_results": {"notes": ["VASP then ran HSE06 on four of the defect's structures and on the perfect cell, with the atoms held. Those are the states that were stable in r²SCAN or might become so, with any other spin that lay lowest in PBEsol but that neither of the two could hold, and the hybrid hasn't tested any other charge. The valence-band top is the perfect cell's highest level, moved by r²SCAN's step from its k-point to the true top, and the gap of 2.4 eV is HSE06's by our DFT code. These values leave out spin–orbit coupling, which narrows the ground state's gap by 0.24 eV.", "As the Fermi level rises through the gap, the defect's charge goes from +1 to 0, then −1. (+1/0) lies 0.05 eV above the valence-band top and 2.36 eV below the conduction-band bottom. (0/−1) lies 2.00 eV above the valence-band top and 0.41 eV below the conduction-band bottom.", "Counting from the valence-band top, the study from r²SCAN+rVV10's energies, in the same gap, has (+1/0) at 0.49 eV; (0/−1) at 1.74 eV.", "At a charge of 0, with four unpaired electrons and 97% of the atoms' spin on one Fe, it has 3 Te at 2.72 to 2.94 Å and 1 Se at 2.76 Å, where Ca had 3 Se at 3.04 Å and 3 Te at 3.15 Å (of which 2 Se are now 3.53 Å away), and lies 0.6 Å off the site. At a charge of −1, with three unpaired electrons and 99% of the atoms' spin on one Fe, it has 3 Te at 2.62 Å, where Ca had 3 Se at 3.04 Å and 3 Te at 3.15 Å (of which 3 Se are now 4.06 to 4.11 Å away), and lies 1.4 Å off the site. At a charge of +1, with five unpaired electrons and 87% of the atoms' spin on one Fe, it has 3 Te at 2.64 to 2.88 Å and 2 Se at 2.78 Å, where Ca had 3 Se at 3.04 Å and 3 Te at 3.15 Å (of which 1 Se is now 3.56 Å away), and lies 0.4 Å off the site.", "The level (+1/0) lies so near the valence-band top that the charge +1 may not be stable. HSE06 often makes so wide a gap too narrow, by a few tenths of an eV or, in the widest, by over 2 eV, so levels may lie further from one edge or both than is given, and one just inside the true gap may be missed."]}, "run_times": {"this_property": ["Our DFT code, r²SCAN single point, 2 runs (4 atoms): 6 s (108 k-points) and 10 s (338 k-points) on 4 vCPUs (AMD EPYC).", "Our DFT code, r²SCAN single point with band energies, 2 runs (4 atoms, 108 k-points): 8 s (bands at 8 k-points) and 13 s (bands at 69 k-points) on 4 vCPUs (AMD EPYC).", "Our DFT code, HSE06 single point (4 atoms, 108 k-points): 14 s on 16 vCPUs (AMD EPYC).", "Our DFT code, r²SCAN single point with band energies (4 atoms, 196 k-points, bands at 4 k-points): 7 s on 4 vCPUs (AMD EPYC).", "Our DFT code, r²SCAN DFPT Γ-point phonons, permittivity and Born charges with their ground state (4 atoms, 108 k-points, further k-points of its own for the field's response): 47 s on 4 vCPUs (AMD EPYC).", "pydefect, finite-size charge corrections, 32 runs: 1 to 4 s each on 4 vCPUs, summing to 68 s.", "Its runs, timed or not, include those on the perfect crystal, and the semilocal search for the defect's structures."]}}